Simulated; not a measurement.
{"formula": "Mg14CoMnO16", "space_group": "Pmmm", "property": "orbital make-up of the electronic states", "method": {"name": "r²SCAN+U (U = 2.3 eV on Co and 1.7 eV on Mn), with Löwdin's projections of the states", "program": "our DFT code", "known_error": "In our tests on eleven compounds of Cr to Ni, VASP's U, which acts on other orbitals than our DFT code's, gave the d states 1 to 9 points more of the valence edge, in one made the lowest empty state another band's, and moved the d states' centre up by up to 0.4 eV and the anion's p down by up to 0.6 in the five where those were compared, while another choice of orbitals often changes a share by 10 to 60% of itself."}, "notes": ["Our DFT code projects the states on free atoms' orbitals, made orthogonal by Löwdin's method, and our own script averages over energy, so counts and shares are approximate.", "A shell's centre is the mean energy of the middle 80% of its filled states, over all its element's atoms, and its marks are the means around their 10% and 90% points. Its count includes its share of the bonds, so a formally empty shell has one too.", "What a shell has below the lowest energy that is counted, as in the 2s bands of N, O and F, is left out, so its count can be short.", "Energies are from the valence-band top, and states are counted down to −12 eV. A shell may have gaps between its marks, so its centre is a mean and needn't be a level. Weight in a distant band can pull a mark far out, and the centre too.", "The U lowers the filled states of the shell that it acts on and raises the empty ones, so these figures depend on its size.", "The shares of the highest filled and the lowest empty state are means over any states that are degenerate with them. Those within 0.3 eV can differ, since a flatter band nearby can outweigh that state.", "The rest of the states lies in shells that aren't named, such as most elements' outer s, or in no orbital, as between the atoms. Most metals' empty p shells aren't projected on, so their neighbours' counts and shares take in part of that weight.", "The remaining notes are on the crystal's structure and ground state.", "In our tests on oxides, the gap in r²SCAN with a U missed measured ones by 0.5 eV on average, and was about as often too wide as too narrow.", "r²SCAN+U can choose the wrong magnetic order, or give one to a crystal that really has none."], "caution": "The crystal's structure or ground state is in some doubt; see the notes after the results.", "structure": {"cell": {"a": 4.226, "b": 8.458, "c": 8.45}, "sites": [["Mg", "1a", 0, 0, 0], ["Mg", "1c", 0, 0, 0.5], ["Mg", "2o", 0.5, 0.2501, 0], ["Mg", "2p", 0.5, 0.248, 0.5], ["Mg", "2s", 0.5, 0, 0.2496], ["Mg", "2t", 0.5, 0.5, 0.2477], ["Mg", "4u", 0, 0.2489, 0.2486], ["Co", "1e", 0, 0.5, 0], ["Mn", "1g", 0, 0.5, 0.5], ["O", "1b", 0.5, 0, 0], ["O", "1d", 0.5, 0, 0.5], ["O", "1f", 0.5, 0.5, 0], ["O", "1h", 0.5, 0.5, 0.5], ["O", "2m", 0, 0.2454, 0], ["O", "2n", 0, 0.2427, 0.5], ["O", "2q", 0, 0, 0.2493], ["O", "2r", 0, 0.5, 0.2456], ["O", "4v", 0.5, 0.2509, 0.25]], "relaxed_in": "r²SCAN+U (U = 2.3 eV on Co and 1.7 eV on Mn)", "starting_structure": "a calculated one from the Materials Project"}, "values": {"filled_shells": {"Co 3d": {"electrons_per_atom": 7.2, "centre_eV": -3.42, "lower_mark_eV": -6.2, "upper_mark_eV": -1.2}, "Mn 3d": {"electrons_per_atom": 5.2, "centre_eV": -2.59, "lower_mark_eV": -5.6, "upper_mark_eV": -0.2}, "O 2p": {"electrons_per_atom": 5.5, "centre_eV": -3.99, "lower_mark_eV": -6.0, "upper_mark_eV": -2.5}}, "shares_within_0.3_eV_of_the_valence_band_top_percent": {"Mn 3d": 57, "O 2p": 38, "Co 3d": 1, "the rest": 4}, "shares_within_0.3_eV_of_the_conduction_band_bottom_percent": {"Co 3d": 93, "O 2p": 5, "the rest": 2}, "shares_of_the_highest_filled_state_percent": {"Mn 3d": 55, "O 2p": 41, "the rest": 4}, "shares_of_the_lowest_empty_state_percent": {"Co 3d": 93, "O 2p": 4, "the rest": 2}}, "ground_state": {"method": "r²SCAN+U", "program": "our DFT code", "energy_above_hull_meV_per_atom": 8, "magnetic_order": "antiferromagnetic"}, "notes_on_the_results": {"notes": ["The remaining notes are on the crystal's structure and ground state.", "The lowest calculated mixture of competing phases rests on the fitted energy of Co, with which that metal's compounds are usually off by 0.1 eV for each of its atoms, and seldom by over 0.3. Alloys and other metal-rich compounds of Co are left out in r²SCAN+U, and one of them might lower the mixture.", "The electrons with a U may settle in several states, and this is the lowest that a search found in this cell."]}, "run_times": {"this_property": ["Our DFT code, r²SCAN+U single point with density of states (64 atoms, 3×3×3 k-mesh, 7×7×7 k-mesh for the density of states, spin-polarised): 5.8 min on 16 vCPUs (AMD EPYC)."]}}